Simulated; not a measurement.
{"title": "On bare amorphous Al₂O₃, one Al atom takes 1 CF₃COO", "sort": "removal by an acid", "process": "A model of a step in thermal atomic layer etching. Materials and reagents are varied systematically, so this pair needn't be a known or workable etch.", "surface": "bare amorphous Al₂O₃. The reacting atom is one of the top Al atoms, chosen for its low coordination. It starts with 3 O as neighbours.", "notation": "Each energy is that of its equation's right side less the left, so it's negative where energy is released. What isn't in square brackets is a gas.", "series": [{"series": "On oxides, a metal atom takes 1 CF₃COO", "what_changes": "the surface", "here": "bare amorphous Al₂O₃"}, {"series": "On bare amorphous Al₂O₃, one Al atom takes 1 of an anionic ligand", "what_changes": "the ligand", "here": "CF₃COO"}, {"series": "On bare amorphous Al₂O₃, one Al atom takes one CF₃COO after another", "what_changes": "their number", "here": 1}], "method": {"slab": "The slab was cut from a glass that the learned potential PET-MAD-S 1.6 quenched from the melt, and that r²SCAN+rVV10 relaxed to zero stress. Its lower part is held, and carries three split water molecules. That potential placed the water, and annealed the slab, and r²SCAN+rVV10 then chose among several forms. For this record DFT relaxed all but the 52 held atoms of the slab's 99 (Al₃₆H₆O₅₇), in a periodic cell of 10.36 by 10.70 Å at 90° (1.11 nm²) that is 30 Å high.", "dft": "Plane-wave PAW DFT in our DFT code, with a cutoff of 570 eV (around which the plane waves fade out), the Γ point alone, Gaussian smearing of 0.02 eV and a dipole correction. Each gas is one molecule in a box, at the same cutoff. Structures were converged on r²SCAN+rVV10's own forces, to 0.03 eV/Å unless a doubt says otherwise, by our optimiser, in which a learned potential only chooses the next point. Each energy is then a single point with a search for lower electronic states, magnetic ones included. The values in HSE06-D3(BJ), rev-vdW-DF2, RPBE and ωB97M-V are such single points on r²SCAN+rVV10's structures, and not those methods' own minima or saddles. RPBE has no dispersion term, so can put a state that dispersion binds, as it does a large adsorbed molecule, far too high.", "search": "Each changed surface was searched with the potential PET-MAD-S 1.6, learned from r²SCAN without spin, with D3(BJ) added, in 480 relaxations from random starts, short hot dynamics, ligands placed anew, hops of anions and hops of protons. Only forms in which every ligand is whole and bonded to the reacting atom, and no other metal atom has moved by over 1.6 Å, were counted. Those counts include a deeper search, from new starts and with more moves of anions, for the surface with 1 CF₃COO on its Al atom and 1 H on its O atoms. Molecules' shapes and spins were searched with the learned potential OrbMol-v2. DFT relaxed the lowest one or few of each, and its own lowest is given. A lower form may exist."}, "known_errors": ["This sort missed our check against whether acetylacetone etches oxide powders continuously, a little or not at all, which tests only an order. Over 9 cases, the energy of an atom's whole removal from one flat face in r²SCAN+rVV10 put 7 of 20 like pairs (35%) in the measured order, where the mark was 75% and chance gives 50%. So these energies alone don't tell which oxides an acid etches. No other acid was tested. Split afterwards, 4 of 6 pairs of one valence were right, but only 3 of the other 14. The likely reason is that these energies lack the entropy of the gas that is used up, and so favour a metal that takes more ligands.", "A search with twice the effort and another seed led DFT to a form of one of the changed surfaces over 0.1 eV lower in 11 of 46 repeated cases (by up to 1.33 eV). Those repeats were made without any deeper search. On halides, slabs with 1.5 to 2.1 times the atoms changed 12 cases' energies by 0.076 eV on average (2.1% of their mean size), and by at most 0.22. VASP, on the same structures and where it found the same total moments, changed 26 cases' energies by 0.035 eV on average (1.3% of their mean size), and by at most 0.18. A finer k-mesh changed 24 cases' energies by 0.007 eV on average (0.2% of their mean size), and by at most 0.08.", "With two or more ligands on the atom, one search alone can miss a far lower form. ", "Molecules and crystals passed our check of the changes between like cases, against measured or tabulated enthalpies, which include the vibrations that these energies lack. r²SCAN+rVV10's mean errors, with their shares of the enthalpies' mean size, were 0.17 eV (5%) for 19 sublimations of halides, 0.10 eV (9%) for 13 gaseous dimers and adducts, 0.31 eV (33%) for 9 gas reactions that each exchange two to four F for Cl (half of it from InF₃ alone) and 0.33 eV (35%) for 4 reactions that form gaseous acetylacetonates. In the first two groups its values mostly lie above the enthalpies. On r²SCAN+rVV10's structures the four shares were 4, 8, 50 and 52% in HSE06-D3(BJ); 11, 10, 39 and 46% in rev-vdW-DF2; 43, 42, 41 and 53% in RPBE; 4, 5, 35 and 24% in ωB97M-V.", "Energies are electronic ones, extrapolated to no smearing, with no zero-point, thermal or entropy terms and no spin–orbit coupling. They hold for this slab and coverage, and the slab's size wasn't varied for this case.", "These are differences between minima. No barrier was calculated, nor any decomposition of the ligands, and each gas is the one written molecule, though some would condense or form larger ones."], "doubts": ["This is one patch of 1.1 nm² of one glass, whose sites differ from each other and from other patches'."], "values": [{"quantity": "energy to take up the last ligand from its acid", "definition": "[the starting surface] + CF₃COOH → [the surface with 1 CF₃COO on its Al atom and 1 H on its O atoms]", "eV": {"r²SCAN+rVV10": -2.89, "HSE06-D3(BJ)": -2.8, "rev-vdW-DF2": -2.56, "RPBE": -1.79, "ωB97M-V": -2.84}, "agreement": "The 4 methods with dispersion agree on the sign, and span 0.33 eV, or 11% of r²SCAN+rVV10's value. RPBE, without dispersion, has the same sign as r²SCAN+rVV10."}], "states": {"about": "All of these are r²SCAN+rVV10's, unless a key names another method. An atom's number is its place in the cell, and a bonded neighbour is any atom within about 1.3 times the sum of the covalent radii. A slab's gap and edges are those of the whole thin slab at its k-points, surface states and underside included, so they aren't the material's own. The dipole is the whole cell's, and is positive where its positive end is on top. Numbers differ from state to state. Positions are those of the reacting atom, its ligands and their bonded neighbours, or of the atoms around a vacancy, with the vacuum along +z.", "each": [{"state": "the starting surface", "formula": "Al₃₆H₆O₅₇", "bonded_neighbours_Å": {"Al88": "O71 1.67, O82 1.67, O61 1.76"}, "bonds_that_tie_it_to_the_surface_Å": {"Al88": [1.67, 1.67, 1.76]}, "bader_charges_e": {"Al88": 2.54}, "gap_eV": {"r²SCAN+rVV10": 4.33, "HSE06-D3(BJ)": 5.39}, "band_edges_from_the_vacuum_eV": {"r²SCAN+rVV10": {"highest_filled": -7.2, "lowest_empty": -2.87}, "HSE06-D3(BJ)": {"highest_filled": -8.03, "lowest_empty": -2.64}}, "dipole_e_Å": -0.65, "positions_Å": "O61 0.70 5.59 14.79; O71 -1.60 6.80 16.09; O82 1.18 8.15 15.52; Al88 -0.02 6.99 15.59"}, {"state": "the surface with 1 CF₃COO on its Al atom and 1 H on its O atoms", "formula": "Al₃₆C₂H₇O₅₉F₃", "other_starts_relaxed_by_dft_lie_higher_by_eV": [0.3, 0.35, 0.39], "bonded_neighbours_Å": {"Al88": "O82 1.71, O61 1.75, O71 1.79, O100 1.81", "H107": "O71 0.96"}, "bonds_that_tie_it_to_the_surface_Å": {"Al88": [1.71, 1.75, 1.79]}, "ligands'_bonds_to_metal_atoms_Å": ["CF₃COO: O100–Al88 1.81, O106–Al73 1.99"], "rise_from_its_starting_place_Å": 0.13, "bader_charges_e": {"Al88": 2.58, "O100": -1.36, "O106": -1.3, "sum over the ligands": -0.9}, "gap_eV": {"r²SCAN+rVV10": 3.89, "HSE06-D3(BJ)": 5.19}, "band_edges_from_the_vacuum_eV": {"r²SCAN+rVV10": {"highest_filled": -6.56, "lowest_empty": -2.66}, "HSE06-D3(BJ)": {"highest_filled": -7.37, "lowest_empty": -2.18}}, "dipole_e_Å": -0.17, "positions_Å": "O61 0.67 5.55 14.85; O71 -1.64 6.77 16.13; Al73 2.53 8.47 14.77; O82 0.73 8.27 14.84; Al88 0.09 6.96 15.72; O100 0.94 7.06 17.32; C101 1.97 7.77 17.55; C102 2.38 7.79 19.04; F103 1.33 8.13 19.80; F104 2.79 6.57 19.40; F105 3.37 8.66 19.27; O106 2.67 8.40 16.75; H107 -2.09 7.54 16.49"}, {"state": "CF₃COOH", "formula": "C₂HO₂F₃", "bonded_neighbours_Å": {"H1": "O2 0.97"}, "bader_charges_e": {"H1": 0.61, "O8": -1.18}}]}, "run_times": ["r²SCAN+rVV10 relaxation in our DFT code, with the learned potential PET-MAD choosing the steps, 5 runs (99 to 107 atoms): 43 to 106 s each on 16 vCPUs (AMD EPYC, Intel Xeon).", "r²SCAN+rVV10 single point in our DFT code, with a search for lower electronic states, 5 runs (99 to 107 atoms): 50 to 264 s each on 16 vCPUs (AMD EPYC, Intel Xeon).", "search for low forms with the learned potential PET-MAD and D3(BJ), 4 runs (101 to 107 atoms): 2,347 to 3,011 s each on 16 vCPUs (AMD EPYC).", "search for low forms with the learned potential PET-MAD and D3(BJ), 2 runs (99 atoms): 2,168 to 2,262 s each on 32 vCPUs (AMD EPYC).", "rev-vdW-DF2 single point in our DFT code, with a search for lower electronic states, 2 runs (99 to 107 atoms): 41 to 49 s each on 16 vCPUs (AMD EPYC, Intel Xeon).", "RPBE single point in our DFT code, with a search for lower electronic states, 2 runs (99 to 107 atoms): 17 to 36 s each on 16 vCPUs (AMD EPYC).", "HSE06-D3(BJ) single point in our DFT code, with a search for lower electronic states (99 atoms): 18 s on one H200.", "ωB97M-V single point in our DFT code, with a search for lower electronic states (99 atoms): 24 s on one H200.", "HSE06-D3(BJ) single point in our DFT code, with a search for lower electronic states (107 atoms): 199 s on 16 vCPUs (Intel Xeon).", "ωB97M-V single point in our DFT code, with a search for lower electronic states (107 atoms): 498 s on 16 vCPUs (AMD EPYC).", "search for a molecule's low forms with the learned potential OrbMol-v2 (8 atoms): 22 s on 8 vCPUs (AMD EPYC).", "r²SCAN+rVV10 relaxation of a molecule in our DFT code, with the learned potential OrbMol-v2 choosing the steps (8 atoms): 20 s on 16 vCPUs (AMD EPYC).", "r²SCAN+rVV10 single point of a molecule in our DFT code, with a search for lower electronic states (8 atoms): 38 s on 8 vCPUs (AMD EPYC).", "rev-vdW-DF2 single point of a molecule in our DFT code, with a search for lower electronic states (8 atoms): 27 s on 8 vCPUs (AMD EPYC).", "RPBE single point of a molecule in our DFT code, with a search for lower electronic states (8 atoms): 14 s on 8 vCPUs (AMD EPYC).", "HSE06-D3(BJ) single point of a molecule in our DFT code, with a search for lower electronic states (8 atoms): 15 s on one H200.", "ωB97M-V single point of a molecule in our DFT code, with a search for lower electronic states (8 atoms): 19 s on one H200."]}